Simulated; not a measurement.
{"formula": "Tm3Ni6Al2", "space_group": "Im-3m", "property": "orbital make-up of the electronic states", "method": {"name": "r²SCAN, with Löwdin's projections of the states", "program": "our DFT code", "known_error": "In our tests on 61 crystals, our DFT code and VASP agreed within 0.05 eV on a centre and 1 point on a share nine times in ten, but another choice of orbitals often changes a share by 10 to 60% of itself, and typically moves a centre by 0.1 eV, or by 0.3 for an early metal's d and 0.7 for a metal's p."}, "notes": ["Our DFT code projects the states on free atoms' orbitals, made orthogonal by Löwdin's method, and our own script averages over energy, so counts and shares are approximate.", "A shell's centre is the mean energy of the middle 80% of its filled states, over all its element's atoms, and its marks are the means around their 10% and 90% points. Its count includes its share of the bonds, so a formally empty shell has one too.", "Energies are from the Fermi level, and states are counted down to −12 eV, or −17 for Tm 5d and Al 3p. A shell may have gaps between its marks, so its centre is a mean and needn't be a level. Weight in a distant band can pull a mark far out, and the centre too.", "Densities of states are of both spins, and are converged to about 5%, except beside narrow peaks and in dips. Those at the Fermi level are averaged over about 0.1 eV, so beside a steep edge they take in its tail.", "The rest of the states lies in shells that aren't named, such as most elements' outer s, or in no orbital, as between the atoms. Most metals' empty p shells aren't projected on, so their neighbours' counts and shares take in part of that weight.", "The d shell of Tm is wide enough to take in part of the neighbours' states, so its weight in the filled states and at the Fermi level can be too high.", "The remaining notes are on the crystal's structure and ground state.", "Tm is calculated as trivalent, with its 4f electrons held in the core, so their moment and levels are left out. Its PAW file is pslibrary's, regenerated with an added f projector that was set by agreement with VASP."], "structure": {"cell": {"a": 8.774}, "sites": [["Tm", "12e", 0.2943, 0, 0], ["Ni", "24h", 0, 0.3347, 0.3347], ["Al", "8c", 0.25, 0.25, 0.25]], "relaxed_in": "r²SCAN", "starting_structure": "a calculated one from the Materials Project"}, "values": {"filled_shells": {"Tm 5d": {"electrons_per_atom": 2.2, "centre_eV": -2.52, "lower_mark_eV": -5.4, "upper_mark_eV": -0.5}, "Ni 3d": {"electrons_per_atom": 8.9, "centre_eV": -2.08, "lower_mark_eV": -3.4, "upper_mark_eV": -1.0}, "Al 3p": {"electrons_per_atom": 2.4, "centre_eV": -3.3, "lower_mark_eV": -5.6, "upper_mark_eV": -0.8}}, "states_at_the_fermi_level_per_eV_per_atom": 0.49, "mean_states_per_eV_per_atom_in_ranges_from_the_fermi_level": {"−1.5 to 0 eV": 1.26, "−0.3 to 0 eV": 0.59, "0 to 0.3 eV": 0.44, "0 to 1.5 eV": 0.55}, "shares_at_the_fermi_level_percent": {"Ni 3d": 37, "Tm 5d": 31, "Al 3p": 17, "the rest": 15}, "states_at_the_fermi_level_per_eV_per_atom_of_its_element": {"Tm 5d": 0.55, "Ni 3d": 0.33, "Al 3p": 0.47}}, "ground_state": {"method": "r²SCAN", "program": "our DFT code", "energy_above_hull_meV_per_atom": 0, "magnetic_order_without_4f_moments": "none"}, "notes_on_the_results": {"notes": ["Within 1.5 eV of the Fermi level the density of states, per eV and atom and averaged over about 0.1 eV, is highest (2.76) at −1.25 eV. Within 1.5 eV of the Fermi level it is lowest (0.21) at +1.15 eV."]}, "run_times": {"this_property": ["Our DFT code, r²SCAN single point with density of states (22 atoms, 6×6×6 k-mesh, 11×11×11 k-mesh for the density of states): 34 s on 16 vCPUs (AMD EPYC)."]}}